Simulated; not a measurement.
{"formula": "Fe4Ir2InSi", "space_group": "P-4m2", "property": "relaxed structure and formation energy", "method": {"name": "r²SCAN", "program": "dft", "known_error": "On magnetic metals in our tests, it missed measured formation enthalpies by 0.08 eV per atom and volumes by 2% on average. Its competing phases and elements may have used any of our builds. Put on one zero, their energies agreed within 0.13 meV per atom in nine of ten, but about one magnetic run in fifty ended in another state."}, "notes": ["A learned potential took the relaxation's first steps, and DFT finished it. No distortion of lower symmetry was looked for, except any that an order of spins or orbitals brings, so the crystal may be unstable against one.", "The values with spin–orbit coupling rest on a further run, with no atom moved and the spins started along c. All the others leave it out.", "The hull is built from a list of measured and predicted phases of these elements, in the same method. Most of those were relaxed by a learned potential and then loosely by DFT, which in a few left the potential's cell as it was.", "In our tests the cohesive energies of 22 transition metals missed by 0.4 eV per atom on average, and a compound carries its elements' errors in proportion.", "The states at the Fermi level are averaged over about 0.1 eV.", "A label such as Fe1 counts that element's sites, in the structure's order.", "Our list of phases has no other structure of this formula, so none was compared.", "r²SCAN puts the magnetic metals Cr, Fe and Co too low in energy beside many of their compounds, so one that has been made can seem unstable, most of all where that element is among its competing phases. In our tests, the formation energies of CoSb, Co₂P, Zr₂Co, HfCo₂, FeGe, FeSi and Cr₃Si lay about 0.1 to 0.2 eV per atom above measured ones, but those of Pt's alloys with Cr or Fe (CrPt₃, FePt, FePt₃ and Fe₃Pt) lay about as far below.", "r²SCAN can give a metal moments that are too large, or that the real one lacks, and can choose the wrong order."], "structure": {"cell": {"a": 4.136, "c": 6.296}, "sites": [["Fe", "1a", 0, 0, 0], ["Fe", "1c", 0.5, 0.5, 0.5], ["Fe", "2g", 0, 0.5, 0.2684], ["Ir", "2g", 0, 0.5, 0.7212], ["In", "1b", 0.5, 0.5, 0], ["Si", "1d", 0, 0, 0.5]], "relaxed_in": "r²SCAN", "before_relaxation": {"source": "a calculated one from the Open Quantum Materials Database", "space_group": "P-4m2", "cell": {"a": 4.109, "c": 6.381}, "sites": [["Fe", "1a", 0, 0, 0], ["Fe", "1c", 0.5, 0.5, 0.5], ["Fe", "2g", 0, 0.5, 0.2699], ["Ir", "2g", 0, 0.5, 0.7217], ["In", "1b", 0.5, 0.5, 0], ["Si", "1d", 0, 0, 0.5]]}}, "values": {"formation_energy_eV_per_atom": -0.192, "energy_above_hull_meV_per_atom": 106, "cohesive_energy_eV_per_atom": 5.19, "band_gap_eV": 0.0, "states_at_fermi_level_per_eV_per_atom": 0.54, "unenhanced_sommerfeld_coefficient_mJ_per_K2_per_mol_of_atoms": 1.27, "density_g_per_cm3": 11.57, "volume_Å3_per_atom": 13.46, "magnetic_order": "ferromagnetic", "kind_of_order_is_decided_in_this_method": true, "net_moment_μB_per_formula_unit": 11.44, "formation_energy_with_spin_orbit_eV_per_atom": -0.187, "band_gap_with_spin_orbit_eV": 0.0, "states_at_fermi_level_with_spin_orbit_per_eV_per_atom": 0.59, "dimensions_of_bonding": 3, "is_polar": false, "nearest_neighbours_Å": {"Fe–Ir": 2.49, "Ir–Si": 2.49, "Fe–Fe": 2.53, "Fe–In": 2.67}, "neighbours": {"Fe1": "4 Fe at 2.67 Å, 4 Ir at 2.71 Å and 4 In at 2.92 Å", "Fe2": "4 Ir at 2.49 Å, 4 Fe at 2.53 Å and 4 Si at 2.92 Å", "Fe3": "4 Fe (2 at 2.53 and 2 at 2.67 Å), 2 Si at 2.53 Å, 2 In at 2.67 Å and 5 Ir (1 at 2.85 and 4 at 2.93 Å)", "Ir": "9 Fe at 2.49 to 2.93 Å, 2 Si at 2.49 Å and 2 In at 2.71 Å", "In": "8 Fe (4 at 2.67 and 4 at 2.92 Å) and 4 Ir at 2.71 Å", "Si": "4 Ir at 2.49 Å and 8 Fe (4 at 2.53 and 4 at 2.92 Å)"}, "lowest_mixture_of_other_formulas": [{"formula": "Fe2IrSi", "space_group": "P4/nmm", "share_of_atoms": 0.5, "formation_energy_eV_per_atom": -0.399, "structure_is_from": "our own calculations"}, {"formula": "Fe3Ir", "space_group": "P4/mmm", "share_of_atoms": 0.333, "formation_energy_eV_per_atom": -0.164, "structure_is_by_analogy": true}, {"formula": "IrIn3", "space_group": "Pnma", "share_of_atoms": 0.167, "formation_energy_eV_per_atom": -0.269, "structure_is_from": "the Materials Project"}], "energy_above_that_mixture_meV_per_atom": 106}, "notes_on_the_results": {"notes": ["The formation energy is relative to ferromagnetic bcc Fe, fcc Ir, tetragonal In and diamond Si."]}, "run_times": {"relaxation_and_ground_state": ["The learned potential PET-OMat, first guess at the structure, which DFT may not use (8 atoms): 8 s on 4 vCPUs (Intel Xeon).", "r²SCAN single point, 11 runs (8 atoms): from 6 s (96 k-points, spin-polarised) to 23 s (810 k-points, spin-polarised) on 4 vCPUs (AMD EPYC), summing to 2.2 min.", "r²SCAN single point, 9 runs (16 atoms, spin-polarised): from 10 s (250 k-points, light settings) to 72 s (440 k-points) on 16 vCPUs, summing to 4.9 min.", "r²SCAN relaxation, 6 runs (spin-polarised): from 24 s (8 atoms, 384 k-points, 7 steps) to 1.7 min (16 atoms, 200 k-points, 7 steps) on 16 vCPUs (Intel Xeon), summing to 6.1 min.", "r²SCAN single point (8 atoms, 392 k-points, spin-polarised, light settings): 30 s on 4 vCPUs (AMD EPYC).", "r²SCAN single point with band energies (8 atoms, 810 k-points, bands at 193 k-points, spin-polarised): 40 s on 16 vCPUs (Intel Xeon).", "r²SCAN single point with density of states (8 atoms, 245 k-points, 1,960-point k-mesh for the density of states, spin-polarised): 40 s on 16 vCPUs (Intel Xeon).", "r²SCAN+SOC single point with density of states (8 atoms, 245 k-points, 1,960-point k-mesh for the density of states): 66 s on 16 vCPUs (Intel Xeon).", "Together these used 3.8 vCPU-hours."]}}